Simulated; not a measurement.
{"material": "amorphous SiO₂/largely crystalline HfO₂ with an oxide layer of 50% Mg and 50% Y", "family": "dipole layers between amorphous silica and largely crystalline hafnia", "design": {"dopant": "Mg", "codopant": "Y", "share": 50}, "added_cations_1e14_per_cm2": {"Mg": 3.63, "Y": 3.63}, "method": "Learned potentials made this structure. NEP89 quenched the two films, and PET-MAD relaxed them, and then, with every mass set to 25 u, melted the middle of the stack at 5000 K, held it at 3200 K for 4.5 ps, cooled it to 1400 K in 9 ps and then to 100 K, and relaxed it. r²SCAN at 500 eV (PAW, Γ point, dipole correction) then relaxed it for up to 12 steps, towards 0.12 eV/Å. Atoms tagged 0 stayed where the potentials put them, and those tagged 2 moved as one body. The undoped stacks' and crystalline oxides' values were calculated beforehand in the DFT code, with the same PAW files. A threshold shift is the vacuum step of a blank, which is the same stack with a layer of HfO₂, less this stack's.", "check_against_measurements": "This method missed its check: for six elements, differences between mean shifts were 0.32 V off, where 0.25 was allowed and predicting no change gives 0.44. That supports a large change's direction, and not its size. The other quantities are unchecked. Measured with Y alone, in other stacks: −0.14 V for 0.1 nm of its oxide, and −0.22 V for 0.7 nm (Zheng et al., IEEE Transactions on Electron Devices, 2022).", "limits": "There is no silicon channel, gate metal or fixed charge, and the layer was put at the interface by hand. The potentials have no explicit long-range electrostatics. PET-MAD's energies favour large dipoles more than r²SCAN's do, so it probably exaggerates differences between layers. The slab's free faces can set its gap. The melt's height is fixed by an assumed volume for each oxide, which the added thickness mostly repeats.", "note": "This is one small glass. Its step scatters from glass to glass by 0.6 to 1.2 V, depending on the layer, so only the mean of many is a prediction. A state's shares are as the DFT code divides it among the atoms, and another division would give other shares.", "zero_of_the_shifts": "The blank only adds HfO₂ to HfO₂, which should shift nothing, yet its vacuum step lies 0.26 ± 0.05 V from that of the stack with no layer, for an unknown cause. So the zero of these shifts is unsure by about that much, and those from the blank were mostly more negative than the measured ones.", "threshold_shift_of_all_cells_V": {"mean": -0.422, "standard_error": 0.072, "cells": 128, "mean_from_the_stack_with_no_layer": -0.158}, "r2SCAN": {"vacuum_step_hafnia_less_silica_eV": -2.096, "slab_gap_eV": 3.477, "highest_filled_state_shares": {"Si": 0.04, "O": 0.95, "Hf": 0.0, "Mg": 0.01, "Y": 0.0}, "lowest_empty_state_shares": {"Si": 0.0, "O": 0.46, "Hf": 0.54, "Mg": 0.0, "Y": 0.01}, "threshold_shift_V": 0.243, "largest_force_left_eV_per_angstrom": 0.105, "dopants": {"Mg": {"effective_coordination_number": 4.01, "oxygen_bond_angstrom": 1.99, "share_of_its_oxygens_on_Si": 0.54, "share_of_its_oxygens_on_Hf": 0.62}, "Y": {"effective_coordination_number": 5.61, "oxygen_bond_angstrom": 2.284, "share_of_its_oxygens_on_Si": 0.55, "share_of_its_oxygens_on_Hf": 0.6}}, "Si_O_Si_bridges": 40, "oxygens_on_one_Si": 16, "O_O_bonds": 0}, "structure_from_the_learned_potentials": {"cell_angstrom": [10.5, 10.5, 29.0], "elements": "Si Si Si O O O O O Si O O O O O O O O O Si O Si O O O Si O O O O O Si O Si O O Si Si O Si Si Si O O O Si O O O Si O O Si O Si Si O O O O O O O O Si O O O Si Si O Si Si Hf O O Hf Hf O Hf O O O O O O Hf O Hf O Hf Hf O O Hf Hf O O O O Hf O O Hf O O O O Hf Hf Hf O Hf O O O O O Hf O O O O O Hf O Hf Hf O Hf O O O Hf O Hf O O O O O Hf O O O O O Mg Y Y O Y O Y O O Mg O O Mg O O Mg", "tags": "101000110010010110110100101010110101100011110110011011010001100101011000122122212221121222221212122211121121112211112121112121221111222221211121111111111111111111", "positions_angstrom": [[6.242, 8.248, 11.416], [5.356, 6.507, 6.07], [5.505, 1.602, 9.421], [4.18, 5.397, 5.909], [1.628, 4.806, 5.838], [1.114, 8.47, 8.004], [4.753, 2.652, 10.462], [5.118, 4.365, 12.44], [8.049, 5.33, 6.282], [6.78, 2.412, 8.735], [2.707, 1.87, 14.231], [6.089, 2.103, 6.218], [2.906, 4.525, 8.133], [2.035, 9.662, 12.644], [0.042, 10.028, 6.205], [10.148, 1.444, 14.375], [6.753, 6.881, 12.139], [6.75, 5.894, 5.477], [3.399, 5.512, 9.294], [7.646, 9.065, 11.341], [1.043, 8.726, 6.412], [5.439, 8.032, 10.028], [2.514, 9.02, 5.853], [9.442, 9.755, 8.538], [0.226, 1.967, 9.756], [4.476, 9.098, 7.756], [9.065, 4.861, 9.741], [7.927, 3.803, 6.79], [9.918, 9.801, 12.568], [8.487, 1.21, 6.987], [8.63, 3.705, 10.782], [3.581, 8.289, 14.336], [0.017, 8.71, 9.162], [0.867, 3.418, 10.163], [3.513, 2.834, 6.196], [2.052, 8.776, 14.03], [8.454, 1.384, 14.21], [0.571, 7.324, 5.751], [4.574, 1.642, 6.569], [4.758, 7.742, 8.59], [0.185, 6.136, 13.529], [0.793, 0.962, 10.909], [6.081, 0.397, 10.218], [6.866, 4.994, 15.348], [0.358, 5.767, 6.19], [9.105, 2.209, 10.15], [0.854, 9.005, 10.467], [5.62, 6.753, 7.653], [9.351, 6.058, 8.716], [2.503, 5.365, 10.589], [7.025, 3.953, 10.9], [4.083, 9.208, 6.175], [4.913, 5.17, 9.799], [1.414, 4.468, 11.325], [9.804, 0.37, 7.409], [9.638, 7.401, 9.517], [4.896, 7.964, 5.451], [0.142, 5.61, 7.811], [4.504, 1.344, 8.174], [7.771, 1.396, 12.806], [0.505, 5.62, 12.021], [0.369, 1.413, 8.114], [4.37, 0.25, 5.752], [5.408, 4.078, 10.884], [9.456, 5.36, 5.455], [2.066, 3.619, 12.543], [3.315, 7.041, 8.756], [0.748, 10.011, 11.716], [5.106, 8.866, 14.22], [8.207, 6.273, 7.602], [3.06, 4.377, 6.51], [7.349, 2.369, 7.199], [8.013, 5.086, 19.415], [9.839, 5.174, 23.493], [6.342, 7.981, 23.548], [8.173, 1.449, 18.906], [1.092, 9.132, 23.117], [9.841, 10.424, 23.494], [8.09, 3.882, 23.122], [2.792, 1.332, 19.715], [1.091, 7.662, 21.727], [1.089, 5.138, 21.535], [2.84, 5.175, 23.489], [5.762, 4.405, 17.897], [1.11, 3.012, 16.236], [2.841, 1.299, 22.018], [1.573, 9.792, 15.193], [8.093, 9.131, 23.122], [6.338, 2.732, 23.549], [6.34, 1.295, 22.024], [1.09, 3.882, 23.117], [8.088, 2.411, 21.735], [6.381, 1.487, 19.938], [2.842, 6.548, 22.019], [1.928, 2.447, 18.047], [4.599, 10.388, 21.536], [6.362, 6.175, 19.914], [2.842, 7.985, 23.544], [4.596, 5.139, 21.537], [4.591, 3.882, 23.119], [8.825, 0.388, 17.418], [2.932, 6.499, 19.955], [10.333, 10.444, 15.999], [8.091, 7.661, 21.733], [9.723, 6.107, 19.882], [9.069, 3.896, 12.305], [8.09, 5.135, 21.539], [0.881, 10.224, 19.459], [9.346, 7.748, 17.791], [6.368, 3.21, 16.209], [4.593, 7.663, 21.731], [9.838, 1.296, 22.022], [2.484, 9.056, 19.288], [9.932, 8.545, 16.13], [5.113, 9.7, 18.519], [8.295, 3.359, 18.438], [8.09, 10.386, 21.539], [4.773, 1.066, 18.794], [6.34, 5.172, 23.496], [9.906, 1.196, 19.916], [8.326, 5.905, 17.605], [9.124, 6.558, 13.676], [1.089, 10.388, 21.535], [1.08, 2.857, 14.213], [9.844, 7.984, 23.545], [4.17, 8.302, 19.5], [4.594, 9.132, 23.119], [1.088, 2.411, 21.728], [1.157, 5.453, 19.303], [8.07, 2.578, 15.273], [4.562, 6.912, 18.09], [0.404, 3.759, 18.637], [6.342, 6.546, 22.023], [4.591, 2.413, 21.729], [9.84, 6.547, 22.02], [6.341, 10.422, 23.498], [2.842, 10.425, 23.487], [0.508, 6.243, 17.595], [2.839, 2.734, 23.543], [7.475, 8.372, 17.407], [4.55, 5.226, 19.231], [0.987, 0.632, 17.637], [9.841, 2.734, 23.546], [2.9, 4.162, 18.842], [6.364, 1.433, 17.407], [5.08, 2.742, 14.906], [3.97, 3.052, 13.26], [8.325, 8.578, 13.377], [6.336, 6.694, 16.65], [6.275, 7.873, 14.798], [9.989, 4.504, 16.671], [5.254, 10.173, 15.184], [7.305, 5.078, 13.148], [0.388, 4.866, 14.579], [3.689, 1.828, 17.264], [7.751, 0.492, 11.113], [5.418, 9.062, 12.623], [1.131, 7.422, 13.882], [6.974, 10.124, 16.487], [10.083, 8.832, 19.235], [8.309, 10.381, 14.924], [3.999, 1.131, 15.438]]}, "structure_after_r2SCAN": {"cell_angstrom": [10.5, 10.5, 29.0], "elements": "Si Si Si O O O O O Si O O O O O O O O O Si O Si O O O Si O O O O O Si O Si O O Si Si O Si Si Si O O O Si O O O Si O O Si O Si Si O O O O O O O O Si O O O Si Si O Si Si Hf O O Hf Hf O Hf O O O O O O Hf O Hf O Hf Hf O O Hf Hf O O O O Hf O O Hf O O O O Hf Hf Hf O Hf O O O O O Hf O O O O O Hf O Hf Hf O Hf O O O Hf O Hf O O O O O Hf O O O O O Mg Y Y O Y O Y O O Mg O O Mg O O Mg", "tags": "101000110010010110110100101010110101100011110110011011010001100101011000122122212221121222221212122211121121112211112121112121221111222221211121111111111111111111", "positions_angstrom": [[6.24, 8.223, 11.388], [5.356, 6.507, 6.07], [5.508, 1.582, 9.404], [4.18, 5.397, 5.909], [1.628, 4.806, 5.838], [1.114, 8.47, 8.004], [4.761, 2.618, 10.469], [5.084, 4.363, 12.383], [8.049, 5.33, 6.282], [6.78, 2.412, 8.735], [2.604, 1.736, 13.992], [6.089, 2.103, 6.218], [2.906, 4.525, 8.133], [2.054, 9.559, 12.62], [0.042, 10.028, 6.205], [10.007, 1.379, 14.184], [6.809, 6.86, 12.075], [6.75, 5.894, 5.477], [3.415, 5.513, 9.273], [7.599, 9.114, 11.44], [1.043, 8.726, 6.412], [5.509, 8.002, 9.975], [2.514, 9.02, 5.853], [9.442, 9.755, 8.538], [0.224, 1.939, 9.75], [4.476, 9.098, 7.756], [9.067, 4.843, 9.724], [7.927, 3.803, 6.79], [9.962, 9.694, 12.641], [8.487, 1.21, 6.987], [8.636, 3.677, 10.751], [3.499, 8.095, 14.299], [0.017, 8.71, 9.162], [0.881, 3.39, 10.095], [3.513, 2.834, 6.196], [1.985, 8.62, 13.969], [8.322, 1.409, 14.054], [0.571, 7.324, 5.751], [4.574, 1.642, 6.569], [4.758, 7.742, 8.59], [0.127, 5.996, 13.441], [0.74, 0.958, 10.971], [6.062, 0.343, 10.155], [6.62, 4.879, 15.198], [0.358, 5.767, 6.19], [9.103, 2.185, 10.116], [0.85, 9.017, 10.459], [5.62, 6.753, 7.653], [9.351, 6.058, 8.716], [2.517, 5.381, 10.566], [7.029, 3.944, 10.878], [4.083, 9.208, 6.175], [4.929, 5.141, 9.748], [1.409, 4.466, 11.231], [9.804, 0.37, 7.409], [9.638, 7.401, 9.523], [4.896, 7.964, 5.451], [0.142, 5.61, 7.811], [4.504, 1.344, 8.174], [7.622, 1.563, 12.669], [0.446, 5.581, 11.904], [0.369, 1.413, 8.114], [4.37, 0.25, 5.752], [5.41, 4.06, 10.841], [9.456, 5.36, 5.455], [2.068, 3.62, 12.438], [3.315, 7.041, 8.756], [0.75, 9.97, 11.74], [4.987, 8.742, 14.064], [8.207, 6.273, 7.602], [3.06, 4.377, 6.51], [7.349, 2.369, 7.199], [7.684, 4.917, 19.102], [9.535, 4.958, 23.205], [6.038, 7.765, 23.26], [7.904, 1.258, 18.629], [0.789, 8.916, 22.829], [9.537, 10.208, 23.206], [7.786, 3.665, 22.834], [2.531, 1.128, 19.457], [0.787, 7.446, 21.439], [0.785, 4.922, 21.247], [2.536, 4.958, 23.2], [5.592, 4.204, 17.774], [0.948, 2.814, 15.994], [2.537, 1.082, 21.73], [1.447, 9.609, 15.132], [7.789, 8.915, 22.834], [6.034, 2.515, 23.261], [6.036, 1.079, 21.736], [0.786, 3.666, 22.828], [7.784, 2.194, 21.447], [6.102, 1.286, 19.668], [2.538, 6.332, 21.73], [1.707, 2.268, 17.792], [4.295, 10.171, 21.248], [6.054, 6.049, 19.643], [2.538, 7.768, 23.256], [4.292, 4.922, 21.249], [4.287, 3.666, 22.831], [8.627, 0.209, 17.169], [2.628, 6.309, 19.672], [10.156, 10.33, 15.723], [7.788, 7.445, 21.444], [9.428, 5.873, 19.61], [9.093, 3.829, 12.273], [7.786, 4.919, 21.25], [0.616, 10.027, 19.17], [9.131, 7.561, 17.394], [6.231, 3.087, 16.073], [4.289, 7.446, 21.442], [9.535, 1.08, 21.733], [2.248, 8.892, 19.033], [9.59, 8.439, 15.702], [4.866, 9.473, 18.251], [8.044, 3.172, 18.145], [7.786, 10.17, 21.251], [4.514, 0.834, 18.54], [6.036, 4.956, 23.208], [9.622, 0.97, 19.647], [8.068, 5.742, 17.327], [9.064, 6.369, 13.665], [0.785, 10.171, 21.246], [0.992, 2.742, 13.973], [9.54, 7.767, 23.257], [3.905, 8.086, 19.22], [4.29, 8.916, 22.831], [0.785, 2.195, 21.439], [0.85, 5.261, 19.007], [8.037, 2.592, 15.189], [4.255, 6.685, 17.802], [0.14, 3.549, 18.354], [6.038, 6.329, 21.734], [4.287, 2.196, 21.441], [9.536, 6.331, 21.732], [6.037, 10.206, 23.209], [2.538, 10.208, 23.199], [0.218, 6.035, 17.296], [2.535, 2.518, 23.254], [7.258, 8.222, 17.194], [4.253, 5.029, 18.984], [0.747, 0.468, 17.393], [9.537, 2.517, 23.258], [2.624, 3.984, 18.573], [6.159, 1.236, 17.168], [5.0, 2.587, 14.733], [3.923, 2.968, 13.085], [8.346, 8.428, 13.394], [6.063, 6.59, 16.442], [6.209, 7.805, 14.629], [9.714, 4.211, 16.398], [5.11, 10.059, 15.0], [7.25, 5.009, 13.069], [0.365, 4.717, 14.446], [3.486, 1.678, 17.033], [7.698, 0.503, 11.072], [5.207, 8.923, 12.471], [1.066, 7.281, 13.795], [6.803, 9.976, 16.234], [9.908, 8.581, 18.848], [8.101, 10.398, 14.689], [3.878, 1.02, 15.222]]}, "run_times": ["melt and quench of 2 cells with the learned potential PET-MAD, 64 runs (162 atoms): 3,751 to 5,517 s each on 4 vCPUs (AMD EPYC).", "r²SCAN relaxation, 128 runs (162 atoms): 134 to 1,151 s each on 16 vCPUs (AMD EPYC, Intel Xeon).", "HSE06 single point, 4 runs (162 atoms): 426 to 586 s each on 16 vCPUs (AMD EPYC)."]}